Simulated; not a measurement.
{"formula": "Ga2Se5", "space_group": "C2/m", "property": "Raman spectrum", "method": {"name": "harmonic modes at Γ, from force constants by displacements in r²SCAN+rVV10, and Born charges and Raman tensors by perturbation theory in r²SCAN, with Placzek's formula for a powder's areas at 532 nm and 300 K, off resonance", "program": "The DFT code, with our own scripts for the modes, their symmetries and their areas", "known_error": "In our tests on 40 insulators, half of 110 measured Raman lines were met within 1.4%, and nine in ten within 7%; none of those crystals had an imaginary mode at Γ."}, "notes": ["Strongest means of largest area. Widths aren't calculated, and a narrow line may stand taller.", "Only a few kinds of bond are examined in naming a mode's motion, so it may also stretch others.", "The remaining notes are on the crystal's structure and ground state.", "The gap in r²SCAN+rVV10 is typically 20 to 30% too narrow, by our tests."], "caution": "Some of these results are doubtful; see the notes after them.", "structure": {"cell": {"a": 12.459, "b": 3.781, "c": 9.109, "beta": 125.78}, "sites": [["Ga", "4i", 0.3789, 0, 0.6026], ["Se", "2a", 0, 0, 0], ["Se", "4i", 0.1797, 0, 0.6031], ["Se", "4i", 0.4145, 0, 0.115]], "relaxed_in": "r²SCAN+rVV10", "starting_structure": "a calculated one from the Open Quantum Materials Database"}, "values": {"lines_allowed_by_symmetry": 9, "strongest_line_cm-1": null, "strongest_line_percent_of_area": null, "strongest_line_efficiency_1e-9_per_cm_per_sr": null, "total_efficiency_1e-9_per_cm_per_sr": null, "lines": [{"frequency_cm-1": 68, "symmetry": "Ag", "area_percent_of_strongest": null, "kinetic_energy_and_motion": "Se 62%, Ga 38%"}, {"frequency_cm-1": 91, "symmetry": "Bg", "area_percent_of_strongest": null, "kinetic_energy_and_motion": "Ga 54%, Se 46%"}, {"frequency_cm-1": 114, "symmetry": "Ag", "area_percent_of_strongest": null, "kinetic_energy_and_motion": "Se 55%, Ga 45%"}, {"frequency_cm-1": 143, "symmetry": "Bg", "area_percent_of_strongest": null, "kinetic_energy_and_motion": "Se 100%"}, {"frequency_cm-1": 162, "symmetry": "Ag", "area_percent_of_strongest": null, "kinetic_energy_and_motion": "Se 97%"}, {"frequency_cm-1": 188, "symmetry": "Ag", "area_percent_of_strongest": null, "kinetic_energy_and_motion": "Se 60%, Ga 40%; stretches Ga–Se"}, {"frequency_cm-1": 199, "symmetry": "Ag", "area_percent_of_strongest": null, "kinetic_energy_and_motion": "Se 95%; stretches Ga–Se"}, {"frequency_cm-1": 207, "symmetry": "Bg", "area_percent_of_strongest": null, "kinetic_energy_and_motion": "Se 54%, Ga 46%; stretches Ga–Se"}, {"frequency_cm-1": 310, "symmetry": "Ag", "area_percent_of_strongest": null, "kinetic_energy_and_motion": "Ga 68%, Se 32%; stretches Ga–Se"}], "optical_modes_by_where_symmetry_allows_them": {"Raman": "6Ag + 3Bg", "infrared": "3Au + 6Bu"}, "mean_electronic_permittivity": 8.96}, "ground_state": {"method": "r²SCAN+rVV10", "program": "dft", "energy_above_hull_meV_per_atom": 33, "magnetic_order": "none"}, "notes_on_the_results": {"notes": ["By the unsettled areas, the line of largest area, at 199 cm⁻¹ and of symmetry Ag, has an efficiency of 5533 × 10⁻⁹ per cm and steradian, and 32% of the area of all the lines. Together, they have 17101 × 10⁻⁹ per cm and steradian.", "The line at 162 cm⁻¹ is 85% as strong as the strongest, so a small error could make them change places.", "No strongest line or area counts as a value, since the structure is unstable as calculated.", "In the vibration at 199 cm⁻¹, with the largest move of an atom taken as 0.1 Å, the first-order changes of length include +0.02 to +0.11 Å for Ga–Se (2.34 to 2.49 Å long, and changing most at 2.49).", "For the three strongest lines by the unsettled areas, the sites with at least 15% of the kinetic energy are: Se2 (80%) and Se3 (16%) in the Ag line at 199 cm⁻¹; Se3 (95%) in the Ag line at 162 cm⁻¹; Se3 (100%) in the Bg line at 143 cm⁻¹. An element's sites are numbered in the structure's order.", "With a least direct gap of only 1.75 eV in r²SCAN+rVV10, the Raman strengths are rough, and in our test a gap of 1.2 eV gave ZnO the wrong strongest line. They grow fast as a gap narrows, so any error in the gap shows in them, and a laser of 2.33 eV that is near the real gap, or above it, gives other strengths, by resonance.", "An imaginary frequency means that in r²SCAN+rVV10 the crystal would distort along that vibration. Moving the atoms along the vibration at 67i cm⁻¹ would lower the space group to C2.", "An imaginary mode, Au at 67i cm⁻¹, isn't Raman-active, and so isn't among the lines.", "Its harmonic spectrum, by frozen waves, has a mode of 67i cm⁻¹ at Γ, so the crystal may distort at 0 K, and all of this is for the undistorted structure.", "The remaining notes are on the crystal's structure and ground state.", "An estimate puts this formula's other structure higher. It rests on a stored DFT result in the DFT code's r²SCAN+D4, shifted by a fit to the scale of the DFT code's r²SCAN+rVV10. Only the shift depends on a structure that a learned potential relaxed."]}, "run_times": {"this_property": ["r²SCAN+rVV10 finite-difference Γ-point phonons with their ground state (7 atoms, 108 k-points): 52 s on 16 vCPUs (AMD EPYC).", "r²SCAN DFPT permittivity and Born charges with their ground state (7 atoms, 108 k-points, further k-points of its own for the field's response): 2.9 min on 16 vCPUs (Intel Xeon).", "r²SCAN DFPT Raman tensors and χ⁽²⁾ with their ground state (7 atoms, 108 k-points, 605-point k-mesh for the density and further k-points of its own for the field's response): 2.1 min on 16 vCPUs (AMD EPYC).", "Together these used 94 vCPU-minutes."]}}